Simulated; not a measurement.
{"material": "amorphous Ta₄₂Ti₂₇Zr₂₁Hf₁₀ oxide", "nominal_atomic_percent": {"Hf": 3.12, "O": 68.85, "Ta": 13.08, "Ti": 8.41, "Zr": 6.54}, "how_its_cells_were_made": "The learned potential PET-MAD-S 1.6 cooled 6 melts of about 100 atoms (starting temperature 4000 to 4400 K) at 88 to 98 K/ps, with its pressure corrected to DFT's, to 45% of their starting temperature, and then to 300 K in a few ps. VASP, in r²SCAN+rVV10 without spin, then relaxed each glass's atoms and volume at 0 K. Springs kept the hot anions from pairing. So fast a quench leaves more disorder than a real glass has, and the composition may really crystallise or unmix.", "cell": "Number 5 of 6. One cell's values scatter about the glass's.", "atoms_in_the_cell": {"Hf": 3, "O": 71, "Ta": 14, "Ti": 8, "Zr": 7}, "structure": {"method": "A learned potential's quench, last relaxed in r²SCAN+rVV10 by our DFT code.", "cubic_cell_side_angstrom": 10.852, "positions_angstrom": {"Hf": [[8.81, 3.4, 2.8], [1.77, 3.43, 3.34], [8.2, 9.22, 4.37]], "O": [[9.57, 7.79, 4.87], [3.26, 4.8, 2.78], [5.89, 0.87, 3.6], [3.31, 10.75, 6.81], [7.51, 2.32, 9.7], [1.34, 4.62, 4.81], [1.01, 10.61, 2.82], [2.63, 6.42, 0.39], [3.09, 4.06, 10.35], [5.77, 10.43, 8.17], [0.95, 9.61, 8.65], [9.97, 7.27, 2.27], [8.15, 10.35, 9.53], [0.71, 4.99, 2.15], [7.12, 10.27, 5.71], [7.46, 0.34, 0.98], [4.92, 6.03, 1.2], [9.53, 9.33, 7.31], [5.58, 6.66, 9.16], [7.26, 3.36, 6.04], [5.81, 8.98, 10.46], [8.75, 2.61, 0.9], [7.43, 7.18, 1.22], [3.41, 7.63, 4.6], [9.63, 8.78, 0.5], [5.44, 3.64, 4.33], [9.58, 9.94, 2.99], [3.08, 2.06, 3.89], [6.93, 4.03, 2.02], [8.92, 4.98, 0.85], [9.01, 6.45, 7.22], [1.94, 1.18, 10.33], [1.27, 9.2, 0.34], [3.73, 0.45, 1.2], [4.6, 2.67, 1.76], [9.5, 3.22, 7.71], [9.63, 10.72, 5.34], [4.02, 5.55, 5.9], [0.23, 6.33, 10.59], [10.22, 0.38, 0.59], [8.37, 7.31, 9.73], [1.61, 1.67, 7.66], [3.01, 6.13, 8.77], [6.31, 5.86, 6.55], [5.09, 1.86, 6.26], [5.85, 3.71, 8.04], [1.2, 9.25, 6.0], [3.55, 10.24, 4.11], [10.38, 0.94, 8.82], [9.29, 4.95, 3.9], [7.19, 9.19, 2.6], [1.01, 4.29, 7.7], [5.61, 4.17, 10.54], [4.66, 8.35, 2.23], [8.51, 1.77, 3.92], [0.82, 1.16, 5.21], [4.15, 1.79, 9.29], [1.97, 2.95, 1.27], [7.75, 1.22, 7.31], [0.81, 6.76, 5.61], [6.68, 7.81, 4.56], [4.48, 8.32, 6.69], [0.25, 3.65, 10.19], [3.41, 8.77, 9.24], [5.27, 6.15, 3.61], [6.99, 8.29, 7.76], [10.75, 2.53, 3.02], [3.38, 3.51, 6.92], [0.82, 7.07, 7.93], [7.85, 4.81, 9.18], [1.43, 7.79, 2.79]], "Ta": [[5.26, 4.05, 6.31], [9.31, 6.77, 0.45], [0.63, 10.8, 10.11], [3.47, 2.13, 0.25], [4.36, 5.61, 10.26], [10.51, 0.74, 3.82], [1.37, 4.71, 0.38], [4.16, 0.83, 3.02], [7.47, 3.89, 10.84], [3.07, 9.26, 5.61], [0.2, 9.04, 1.98], [5.2, 8.71, 8.73], [3.56, 1.68, 7.5], [10.29, 7.69, 6.72]], "Ti": [[0.23, 2.91, 8.47], [7.48, 6.53, 8.25], [7.56, 10.24, 7.74], [8.58, 1.03, 10.7], [6.22, 7.54, 2.61], [5.26, 6.98, 5.48], [5.16, 4.32, 2.72], [7.68, 3.07, 7.84]], "Zr": [[1.78, 7.69, 9.56], [10.8, 6.16, 3.86], [3.35, 6.9, 2.57], [7.55, 9.24, 0.48], [0.24, 0.02, 6.88], [6.92, 1.43, 5.29], [2.09, 5.51, 6.73]]}}, "density": {"method": "The volume that VASP's r²SCAN+rVV10 gave after the learned potential's quench.", "known_error": "It was 4% from the measured density (root mean square) in 45 oxide glasses and dense films.", "g_per_cm3": 6.79}, "thermal_conductivity": {"method": "Calculated by the harmonic theory of Allen and Feldman, in r²SCAN+rVV10 without spin, by our plane-wave PAW DFT code. That relaxed the cell's atoms again at its volume, to 0.003 eV/Å, and found its force constants by perturbation theory, at 500 eV and Γ. They were interpolated to 4×4×4 wavevectors, with the long-ranged forces of the Born charges. A mode's diffusivity sums its couplings to the others by the heat flux, and we gave that sum's delta function a Gaussian's standard deviation of 1.1 meV, which is four spacings of the lower half of the modes. The modes have Bose–Einstein statistics, and the structure is frozen at every temperature. Anharmonicity, the long free paths of sound waves, any electrons' heat and a film's interfaces are left out.", "known_error": "It usually reads low, and it failed its check on films. For about 55 bulk oxide glasses at room temperature, it gave a median 0.8 of the measured value, and 0.65 to 1.1 for eight in ten. About a quarter of those were measured as diffusivities, which we multiplied by our own heat capacities. For 19 oxide and nitride films the median was 0.8 too, but that range was 0.5 to 1.6, and it predicted the changes between one laboratory's films no better than assuming none. In–Zn and In–Ga–Zn oxides read 0.45 to 0.75, and no oxide of Hf or Zr could be checked. Other temperatures are nearly unchecked, and the cold values can be much lower still, as Si₃N₄'s was at 100 K.", "at_300_k_w_per_m_k": 0.847, "along_x_y_and_z_at_300_k_w_per_m_k": [0.857, 0.832, 0.853], "by_temperature_w_per_m_k": {"100 K": 0.408, "150 K": 0.569, "200 K": 0.69, "250 K": 0.781, "300 K": 0.847, "400 K": 0.934, "500 K": 0.984, "600 K": 1.01}}, "dielectric_response": {"method": "Perturbation theory in r²SCAN+rVV10 by our DFT code, on a shifted 2×2×2 mesh, with the ions' part from the harmonic modes at Γ. One soft mode can dominate that part in a cell.", "known_error": "These weren't themselves checked against measurements. In 356 oxide cells both constants were a median 2% above those of a method in VASP, whose static constant erred by about 25% against measured oxides. That one was 1.6 to 1.8 times too high for five of nine films with much La or Zr, and only 0.4 to 0.6 of the four highest measured constants, those of Nb₂O₅, SrTa₂O₆, LaLuO₃ and a bismuth borate.", "electronic_dielectric_constant": 4.81, "static_dielectric_constant": 24.9, "mean_born_charges_e": {"Hf": 5.37, "O": -2.55, "Ta": 6.04, "Ti": 5.31, "Zr": 5.39}}, "run_times": ["r²SCAN+rVV10 relaxation, perturbation theory with a field and Allen–Feldman sums in our DFT code (103 atoms): 653 s on 16 vCPUs (AMD EPYC)."]}